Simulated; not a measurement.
{"formula": "Rb2Al2O(AsO4)2", "space_group": "P-1", "property": "Bader charges", "method": {"name": "r²SCAN, with Bader's analysis of the density", "program": "our DFT code", "known_error": "In our tests on over 100 crystals, our DFT code's and VASP's mean charges of an element differed by 0.01 e in the median, and by about 0.3 e at most, in perchlorates, where our DFT code's match a calculation with all the electrons."}, "notes": ["Sites are numbered by element in the order of the structure's list, and are given only where an element's atoms differ by 0.05 e or more.", "A Bader charge is not an oxidation state: in a salt it's usually smaller, and in an alloy it also counts how the atoms share the space.", "Our own script averages the atoms' charges, and gives any maximum of the density on a bond between two like atoms of a non-metal or metalloid to those atoms.", "The remaining notes are on the crystal's structure and ground state.", "The gap in r²SCAN is typically 20 to 30% too narrow, by our tests."], "caution": "The crystal's structure or ground state is in some doubt; see the notes after the results.", "values": {"mean_charges_e": {"Rb": 0.9, "Al": 2.58, "As": 2.85, "O": -1.41}, "charges_of_unlike_sites_e": {"O1": -1.69, "O2": -1.43, "O3": -1.41, "O4": -1.23, "O5": -1.42}, "mean_basin_volumes_Å3": {"Rb": 27.8, "Al": 3.5, "As": 7.8, "O": 18.5}}, "structure": {"cell": {"a": 4.954, "b": 7.191, "c": 7.826, "alpha": 96.04, "beta": 107.45, "gamma": 108.18}, "sites": [["Rb", "2i", 0.2059, 0.8093, 0.6567], ["Al", "2i", 0.174, 0.2344, 0.9774], ["As", "2i", 0.3761, 0.6558, 0.2365], ["O", "1a", 0, 0, 0], ["O", "2i", 0.0313, 0.6775, 0.2008], ["O", "2i", 0.3023, 0.4048, 0.1913], ["O", "2i", 0.3919, 0.2261, 0.5549], ["O", "2i", 0.496, 0.7564, 0.0722]], "relaxed_in": "r²SCAN", "starting_structure": "a calculated one from the Open Quantum Materials Database"}, "ground_state": {"method": "r²SCAN", "program": "our DFT code", "energy_above_hull_meV_per_atom": 21, "magnetic_order": "none"}, "notes_on_the_results": {"notes": ["The remaining notes are on the crystal's structure and ground state.", "The crystal lies 21 meV per atom above another structure of this formula, one built by analogy with a form of Rb₂Cr₂As₂O₉, in space group Pnma."]}, "run_times": {"this_property": ["Our DFT code, r²SCAN single point with Bader charges (15 atoms, 192 k-points): 19 s on 16 vCPUs (Intel Xeon)."]}}